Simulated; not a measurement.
{"material": "amorphous SiO₂/largely crystalline HfO₂ with an oxide layer of 50% B and 50% Ca", "family": "dipole layers between amorphous silica and largely crystalline hafnia", "design": {"dopant": "Ca", "codopant": "B", "share": 50}, "added_cations_1e14_per_cm2": {"B": 3.63, "Ca": 3.63}, "method": "Learned potentials made this structure. NEP89 quenched the two films, and PET-MAD relaxed them, and then, with every mass set to 25 u, melted the middle of the stack at 5000 K, held it at 3200 K for 4.5 ps, cooled it to 1400 K in 9 ps and then to 100 K, and relaxed it. r²SCAN at 500 eV (PAW, Γ point, dipole correction) then relaxed it for up to 12 steps, towards 0.12 eV/Å. Atoms tagged 0 stayed where the potentials put them, and those tagged 2 moved as one body. The undoped stacks' and crystalline oxides' values were calculated beforehand in the DFT code, with the same PAW files. A threshold shift is the vacuum step of a blank, which is the same stack with a layer of HfO₂, less this stack's.", "check_against_measurements": "This method missed its check: for six elements, differences between mean shifts were 0.32 V off, where 0.25 was allowed and predicting no change gives 0.44. That supports a large change's direction, and not its size. The other quantities are unchecked. No measured shift was compared for B. No measured shift was compared for Ca.", "limits": "There is no silicon channel, gate metal or fixed charge, and the layer was put at the interface by hand. The potentials have no explicit long-range electrostatics. PET-MAD's energies favour large dipoles more than r²SCAN's do, so it probably exaggerates differences between layers. The slab's free faces can set its gap. The melt's height is fixed by an assumed volume for each oxide, which the added thickness mostly repeats.", "note": "This is one small glass. Its step scatters from glass to glass by 0.6 to 1.2 V, depending on the layer, so only the mean of many is a prediction. A state's shares are as the DFT code divides it among the atoms, and another division would give other shares.", "zero_of_the_shifts": "The blank only adds HfO₂ to HfO₂, which should shift nothing, yet its vacuum step lies 0.26 ± 0.05 V from that of the stack with no layer, for an unknown cause. So the zero of these shifts is unsure by about that much, and those from the blank were mostly more negative than the measured ones.", "threshold_shift_of_all_cells_V": {"mean": -0.657, "standard_error": 0.076, "cells": 128, "mean_from_the_stack_with_no_layer": -0.392}, "r2SCAN": {"vacuum_step_hafnia_less_silica_eV": -1.595, "slab_gap_eV": 3.791, "highest_filled_state_shares": {"Si": 0.05, "O": 0.94, "Hf": 0.0, "Ca": 0.01, "B": 0.0}, "lowest_empty_state_shares": {"Si": 0.0, "O": 0.39, "Hf": 0.61, "Ca": 0.0, "B": 0.0}, "threshold_shift_V": -0.2, "largest_force_left_eV_per_angstrom": 1.046, "dopants": {"B": {"effective_coordination_number": 2.67, "oxygen_bond_angstrom": 1.337, "share_of_its_oxygens_on_Si": 0.36, "share_of_its_oxygens_on_Hf": 0.55}, "Ca": {"effective_coordination_number": 4.2, "oxygen_bond_angstrom": 2.32, "share_of_its_oxygens_on_Si": 0.47, "share_of_its_oxygens_on_Hf": 0.53}}, "Si_O_Si_bridges": 44, "oxygens_on_one_Si": 8, "O_O_bonds": 0}, "structure_from_the_learned_potentials": {"cell_angstrom": [10.5, 10.5, 28.0], "elements": "Si O O Si O O Si O O O O O O O O O O O Si Si O Si O O O O Si Si O O Si O O Si Si O Si O Si Si O O O O Si Si O O O O O O O Si Si O O O Si Si Si O O Si O O O Si O O O Si O O O O Hf O O O O Hf O O O O Hf O O O O O O Hf O Hf O O Hf O O O O Hf Hf Hf Hf Hf O Hf Hf Hf Hf O Hf Hf Hf O Hf O O O O Hf O Hf O O O O O O O O O O Hf O O Hf O Hf O O Ca O Ca B O O O B O B B Ca O Ca O O O O", "tags": "001001101000110110010000100110111011001001111000011011011100100101110101111211211112112222121222212212221121211121221122111221112212122211222112111111111111111111", "positions_angstrom": [[9.808, 4.388, 5.804], [6.827, 3.411, 7.598], [10.04, 7.04, 11.788], [0.954, 9.727, 6.252], [6.502, 7.398, 5.256], [4.97, 6.663, 9.609], [3.002, 4.484, 8.946], [2.878, 5.903, 8.16], [8.535, 7.585, 9.572], [0.759, 0.532, 5.266], [5.803, 4.938, 5.808], [9.678, 7.114, 7.26], [5.162, 5.719, 12.194], [5.86, 2.522, 12.091], [9.866, 4.404, 7.419], [3.334, 8.437, 9.173], [9.582, 1.197, 11.573], [4.779, 7.23, 7.093], [6.358, 0.833, 6.24], [8.497, 0.16, 10.896], [8.28, 4.0, 5.41], [10.03, 7.358, 5.696], [0.396, 3.266, 5.311], [7.738, 0.859, 7.138], [6.15, 4.49, 10.026], [0.888, 8.255, 5.57], [6.811, 3.658, 6.002], [8.689, 7.617, 11.172], [2.405, 9.956, 11.047], [4.859, 0.7, 6.956], [0.109, 4.292, 8.876], [4.206, 8.4, 11.953], [0.838, 0.348, 17.294], [3.263, 0.778, 7.39], [5.827, 3.377, 8.891], [3.478, 4.72, 10.505], [3.914, 7.117, 8.436], [10.159, 9.804, 7.274], [6.198, 3.21, 13.551], [6.037, 6.415, 6.451], [4.265, 3.652, 8.417], [1.237, 5.009, 12.256], [6.031, 1.989, 9.732], [1.629, 3.708, 8.688], [4.962, 5.429, 10.627], [0.844, 1.93, 6.116], [7.196, 6.24, 7.61], [6.655, 10.052, 5.258], [10.175, 5.834, 5.13], [0.664, 0.761, 9.513], [0.268, 5.636, 9.753], [2.39, 1.992, 6.679], [1.973, 7.279, 11.016], [2.161, 0.749, 10.166], [7.415, 8.677, 5.653], [8.615, 9.199, 11.588], [9.922, 3.168, 9.861], [3.259, 0.968, 9.007], [9.21, 0.554, 7.785], [8.287, 7.394, 8.028], [0.152, 1.921, 10.58], [6.299, 2.237, 5.395], [8.869, 8.301, 5.008], [3.071, 8.463, 10.849], [10.222, 1.77, 7.316], [7.204, 4.493, 13.263], [7.212, 2.208, 14.481], [6.624, 5.969, 12.897], [7.6, 8.695, 7.295], [8.712, 0.24, 9.307], [2.43, 9.941, 6.92], [0.822, 6.151, 11.262], [6.164, 0.202, 19.287], [6.542, 6.916, 14.177], [6.1, 9.426, 15.51], [6.163, 9.016, 22.98], [6.05, 4.146, 17.669], [2.66, 5.704, 19.245], [2.665, 9.019, 22.982], [7.941, 0.12, 17.299], [9.114, 3.042, 15.705], [9.707, 9.417, 17.495], [7.494, 6.731, 11.766], [4.41, 6.613, 20.978], [1.001, 3.137, 17.305], [9.589, 7.977, 19.043], [4.408, 2.615, 22.554], [9.662, 6.577, 22.939], [0.912, 9.338, 21.169], [2.662, 3.764, 22.992], [1.718, 2.047, 11.162], [6.159, 1.322, 22.925], [6.179, 5.434, 19.32], [2.662, 10.453, 21.448], [0.904, 1.367, 20.969], [6.164, 10.454, 21.452], [4.408, 1.363, 20.968], [1.245, 8.338, 17.76], [9.663, 10.457, 21.455], [9.663, 9.021, 22.987], [9.688, 5.431, 19.216], [4.413, 9.336, 21.163], [7.912, 1.366, 20.973], [4.414, 7.869, 22.559], [0.817, 1.689, 18.797], [7.828, 1.48, 18.817], [0.909, 2.615, 22.559], [2.742, 4.233, 17.576], [6.157, 3.764, 22.982], [0.744, 6.813, 18.942], [7.897, 6.775, 18.805], [9.732, 4.203, 17.254], [7.915, 7.87, 22.559], [6.19, 7.946, 19.041], [6.16, 5.204, 21.458], [2.66, 5.205, 21.464], [4.543, 6.788, 18.874], [4.857, 3.595, 14.264], [0.912, 7.871, 22.564], [9.66, 1.325, 22.929], [7.036, 0.642, 11.389], [4.07, 8.293, 17.646], [6.163, 2.769, 19.146], [9.662, 5.207, 21.465], [7.915, 6.615, 20.977], [2.66, 9.761, 17.401], [9.635, 0.281, 19.31], [7.863, 8.034, 17.243], [7.913, 4.089, 21.172], [7.916, 9.338, 21.166], [2.641, 0.192, 19.258], [2.662, 6.576, 22.935], [2.205, 4.898, 15.507], [2.658, 1.322, 22.92], [0.911, 4.091, 21.177], [6.165, 6.574, 22.929], [6.117, 9.412, 17.48], [2.807, 9.868, 15.248], [4.407, 4.086, 21.167], [7.91, 2.618, 22.559], [9.659, 3.766, 22.991], [4.387, 1.629, 18.863], [7.853, 5.272, 17.279], [0.908, 6.618, 20.981], [4.738, 8.336, 14.056], [7.146, 2.607, 16.854], [8.52, 7.011, 15.311], [1.016, 5.423, 15.851], [9.428, 2.749, 18.672], [2.343, 1.611, 14.181], [4.457, 0.312, 17.357], [2.558, 0.509, 14.691], [2.635, 2.779, 19.12], [6.301, 1.753, 11.06], [7.842, 2.659, 15.656], [2.722, 3.801, 13.378], [9.556, 9.087, 15.575], [7.932, 10.418, 14.795], [4.346, 3.031, 17.311], [0.968, 5.635, 17.309], [4.516, 5.51, 17.346], [10.258, 5.48, 15.401]]}, "structure_after_r2SCAN": {"cell_angstrom": [10.5, 10.5, 28.0], "elements": "Si O O Si O O Si O O O O O O O O O O O Si Si O Si O O O O Si Si O O Si O O Si Si O Si O Si Si O O O O Si Si O O O O O O O Si Si O O O Si Si Si O O Si O O O Si O O O Si O O O O Hf O O O O Hf O O O O Hf O O O O O O Hf O Hf O O Hf O O O O Hf Hf Hf Hf Hf O Hf Hf Hf Hf O Hf Hf Hf O Hf O O O O Hf O Hf O O O O O O O O O O Hf O O Hf O Hf O O Ca O Ca B O O O B O B B Ca O Ca O O O O", "tags": "001001101000110110010000100110111011001001111000011011011100100101110101111211211112112222121222212212221121211121221122111221112212122211222112111111111111111111", "positions_angstrom": [[9.808, 4.388, 5.804], [6.827, 3.411, 7.598], [9.912, 6.962, 11.759], [0.954, 9.727, 6.252], [6.502, 7.398, 5.256], [4.979, 6.666, 9.597], [2.987, 4.476, 8.92], [2.878, 5.903, 8.16], [8.44, 7.576, 9.596], [0.759, 0.532, 5.266], [5.803, 4.938, 5.808], [9.678, 7.114, 7.26], [5.094, 5.607, 12.169], [5.66, 2.554, 12.02], [9.866, 4.404, 7.419], [3.303, 8.422, 9.159], [9.599, 1.224, 11.561], [4.779, 7.23, 7.093], [6.358, 0.833, 6.24], [8.499, 0.232, 10.867], [8.28, 4.0, 5.41], [10.03, 7.358, 5.696], [0.396, 3.266, 5.311], [7.738, 0.859, 7.138], [6.162, 4.491, 9.995], [0.888, 8.255, 5.57], [6.811, 3.658, 6.002], [8.595, 7.66, 11.188], [2.396, 9.957, 11.048], [4.859, 0.7, 6.956], [0.088, 4.296, 8.864], [4.121, 8.246, 11.912], [0.784, 0.3, 16.613], [3.263, 0.778, 7.39], [5.822, 3.373, 8.868], [3.474, 4.702, 10.482], [3.914, 7.117, 8.436], [10.159, 9.804, 7.274], [6.389, 3.182, 13.376], [6.037, 6.415, 6.451], [4.265, 3.652, 8.417], [1.204, 4.953, 12.065], [5.998, 1.978, 9.696], [1.61, 3.718, 8.685], [4.957, 5.414, 10.574], [0.844, 1.93, 6.116], [7.196, 6.24, 7.61], [6.655, 10.052, 5.258], [10.175, 5.834, 5.13], [0.663, 0.764, 9.516], [0.176, 5.682, 9.668], [2.39, 1.992, 6.679], [1.824, 7.329, 10.939], [2.165, 0.75, 10.163], [7.415, 8.677, 5.653], [8.6, 9.266, 11.576], [9.906, 3.175, 9.849], [3.264, 0.963, 9.006], [9.21, 0.554, 7.785], [8.287, 7.394, 8.028], [0.168, 1.954, 10.569], [6.299, 2.237, 5.395], [8.869, 8.301, 5.008], [2.999, 8.44, 10.824], [10.222, 1.77, 7.316], [7.33, 4.447, 12.865], [7.409, 2.041, 13.968], [6.555, 5.884, 12.876], [7.6, 8.695, 7.295], [8.697, 0.252, 9.295], [2.43, 9.941, 6.92], [0.734, 6.152, 11.181], [6.096, 0.184, 18.625], [6.377, 6.57, 14.28], [6.016, 9.388, 14.896], [6.068, 8.978, 22.29], [5.914, 4.111, 16.693], [2.569, 5.672, 18.58], [2.57, 8.981, 22.292], [7.868, 0.108, 16.65], [9.398, 2.714, 15.114], [9.619, 9.396, 16.86], [7.347, 6.972, 11.936], [4.315, 6.576, 20.288], [0.947, 3.095, 16.704], [9.512, 7.916, 18.348], [4.313, 2.578, 21.864], [9.566, 6.54, 22.249], [0.817, 9.3, 20.479], [2.567, 3.726, 22.301], [1.733, 2.082, 11.12], [6.064, 1.285, 22.235], [6.056, 5.366, 18.524], [2.567, 10.415, 20.758], [0.809, 1.33, 20.279], [6.069, 10.416, 20.762], [4.313, 1.325, 20.278], [1.233, 8.278, 17.136], [9.568, 10.42, 20.765], [9.568, 8.983, 22.296], [9.591, 5.382, 18.577], [4.318, 9.298, 20.473], [7.817, 1.329, 20.282], [4.318, 7.832, 21.868], [0.761, 1.63, 18.147], [7.747, 1.494, 18.141], [0.814, 2.578, 21.869], [2.637, 4.198, 16.992], [6.062, 3.727, 22.292], [0.646, 6.756, 18.268], [7.793, 6.704, 18.115], [9.636, 4.1, 16.636], [7.82, 7.832, 21.869], [6.089, 7.903, 18.391], [6.065, 5.166, 20.768], [2.565, 5.167, 20.774], [4.468, 6.725, 18.163], [5.351, 3.723, 14.437], [0.817, 7.834, 21.874], [9.565, 1.287, 22.239], [7.054, 0.745, 11.409], [4.037, 8.236, 16.875], [6.077, 2.754, 18.309], [9.567, 5.17, 20.775], [7.82, 6.578, 20.287], [2.589, 9.73, 16.741], [9.571, 0.225, 18.631], [7.782, 8.04, 16.62], [7.818, 4.052, 20.482], [7.821, 9.301, 20.476], [2.553, 0.134, 18.588], [2.567, 6.539, 22.245], [2.158, 4.824, 14.9], [2.563, 1.285, 22.23], [0.816, 4.053, 20.487], [6.07, 6.536, 22.239], [6.061, 9.381, 16.866], [2.889, 9.854, 14.604], [4.312, 4.049, 20.476], [7.815, 2.58, 21.869], [9.564, 3.729, 22.301], [4.329, 1.619, 18.195], [7.858, 5.269, 16.567], [0.813, 6.581, 20.291], [4.522, 8.003, 14.06], [7.382, 2.651, 16.261], [8.59, 6.94, 14.768], [0.924, 5.295, 15.179], [9.411, 2.704, 18.117], [3.054, 1.646, 13.614], [4.382, 0.285, 16.714], [2.997, 0.509, 14.058], [2.559, 2.738, 18.521], [6.223, 1.778, 11.028], [8.11, 2.455, 15.111], [2.961, 3.897, 12.932], [9.499, 9.029, 14.944], [7.822, 10.23, 14.063], [4.191, 2.978, 16.656], [0.809, 5.582, 16.624], [4.349, 5.493, 16.608], [10.186, 5.283, 14.687]]}, "run_times": ["melt and quench of 2 cells with the learned potential PET-MAD, 64 runs (162 atoms): 2,116 to 6,489 s each on 4 vCPUs (AMD EPYC, Intel Xeon).", "r²SCAN relaxation, 128 runs (162 atoms): 113 to 1,052 s each on 16 vCPUs (AMD EPYC, Intel Xeon).", "HSE06 single point, 4 runs (162 atoms): 430 to 796 s each on 16 vCPUs (AMD EPYC, Intel Xeon)."]}